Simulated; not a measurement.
{"formula": "Mg6InSn12", "space_group": "R-3", "property": "relaxed structure and formation energy", "method": {"name": "r²SCAN", "program": "dft", "known_error": "On alloys and other crystals with few anions or none in our tests, it missed measured formation enthalpies by 0.05 eV per atom and volumes by 1.5% on average. Its competing phases and elements may have used any of our builds. Put on one zero, their energies agreed within 0.13 meV per atom in nine of ten, but about one magnetic run in fifty ended in another state."}, "notes": ["The values with spin–orbit coupling rest on a further run, with no atom moved. All the others leave it out.", "The hull is built from a list of measured and predicted phases of these elements, in the same method. Most of those were relaxed by a learned potential and then loosely by DFT, which in a few left the potential's cell as it was.", "The states at the Fermi level are averaged over about 0.1 eV.", "A label such as Sn1 counts that element's sites, in the structure's order.", "The formation energy is relative to hcp Mg, tetragonal In and grey Sn.", "Our list of phases has no other structure of this formula, so none was compared.", "r²SCAN puts grey tin, the reference for Sn, about 0.1 eV per atom too far below white tin, the metal (against the real difference in Mehl et al., arXiv:2010.07168). So a metal's formation energy can be about 0.1 eV too high for each Sn atom, as our fit to measured intermetallics also finds, with a wide scatter. That changes its energy above the hull only where elemental Sn is a competing phase."], "structure": {"cell": {"a": 11.049, "c": 13.783}, "sites": [["Mg", "18f", 0.0231, 0.4301, 0.7093], ["In", "3a", 0, 0, 0], ["Sn", "18f", 0.0274, 0.1929, 0.825], ["Sn", "18f", 0.05, 0.8509, 0.4015]], "relaxed_in": "r²SCAN", "before_relaxation": {"source": "a calculated one from the Alexandria database", "space_group": "R-3", "cell": {"a": 10.945, "c": 14.245}, "sites": [["Mg", "18f", 0.0228, 0.4345, 0.7022], ["In", "3a", 0, 0, 0], ["Sn", "18f", 0.024, 0.1884, 0.8178], ["Sn", "18f", 0.0563, 0.8452, 0.4101]]}}, "values": {"formation_energy_eV_per_atom": 0.081, "energy_above_hull_meV_per_atom": 205, "cohesive_energy_eV_per_atom": 2.64, "band_gap_eV": 0.0, "states_at_fermi_level_per_eV_per_atom": 0.46, "unenhanced_sommerfeld_coefficient_mJ_per_K2_per_mol_of_atoms": 1.08, "density_g_per_cm3": 5.76, "volume_Å3_per_atom": 25.56, "magnetic_order": "none", "formation_energy_with_spin_orbit_eV_per_atom": 0.083, "band_gap_with_spin_orbit_eV": 0.0, "states_at_fermi_level_with_spin_orbit_per_eV_per_atom": 0.46, "dimensions_of_bonding": 3, "is_polar": false, "nearest_neighbours_Å": {"Mg–Sn": 3.04, "In–Sn": 3.13}, "neighbours": {"Mg": "9 Sn at 3.04 to 3.59 Å, 1 In at 3.16 Å and 2 Mg at 3.32 Å", "In": "6 Sn at 3.13 Å and 6 Mg at 3.16 Å", "Sn1": "5 Mg at 3.09 to 3.59 Å, 6 Sn at 3.10 to 3.68 Å and 1 In at 3.13 Å", "Sn2": "4 Mg at 3.04 to 3.43 Å and 8 Sn at 3.21 to 3.68 Å"}, "lowest_mixture_of_other_formulas": [{"formula": "Mg2Sn", "space_group": "Fm-3m", "share_of_atoms": 0.474, "formation_energy_eV_per_atom": -0.26, "structure_is_from": "the Materials Project"}, {"formula": "Sn", "share_of_atoms": 0.474}, {"formula": "In", "share_of_atoms": 0.053}], "energy_above_that_mixture_meV_per_atom": 205}, "notes_on_the_results": {"notes": ["DFT reaches this structure both by itself and after a learned potential has taken the relaxation's first steps. No distortion of lower symmetry was looked for, except any that an order of spins or orbitals brings, so the crystal may be unstable against one.", "No moments survive from a start with parallel spins."]}, "run_times": {"relaxation_and_ground_state": ["The learned potential PET-MAD, first guess at the structure, which DFT may not use (19 atoms): 13 s on 4 vCPUs (Intel Xeon).", "r²SCAN single point, 3 runs (19 atoms): from 20 s (81 k-points, light settings) to 29 s (3×3×3 k-mesh, spin-polarised) on 4 vCPUs (Intel Xeon), summing to 77 s.", "r²SCAN single point, 2 runs (19 atoms): 10 s (81 k-points, spin-polarised, light settings) and 21 s (196 k-points) on 16 vCPUs (Intel Xeon).", "r²SCAN relaxation, 3 runs (19 atoms): from 6 s (32 k-points, 5 steps) to 49 s (100 k-points, 9 steps) on 16 vCPUs, summing to 85 s.", "r²SCAN single point with band energies (19 atoms, 108 k-points, bands at 78 k-points): 11 s on 16 vCPUs (AMD EPYC).", "r²SCAN single point with density of states (19 atoms, 54 k-points, 432-point k-mesh for the density of states): 26 s on 16 vCPUs (Intel Xeon).", "r²SCAN+SOC single point with density of states (19 atoms, 54 k-points, 432-point k-mesh for the density of states): 27 s on 16 vCPUs (AMD EPYC).", "Together these used 54 vCPU-minutes."]}}